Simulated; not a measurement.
{"formula": "Sr3CaRhO6", "space_group": "R-3c", "property": "dielectric response", "method": {"name": "PBEsol+U (U = 3.5 eV on Rh) perturbation theory, at 0 K, in its magnetic order and averaged over that order's domains", "program": "dft", "known_error": "In our tests of PBEsol on magnetic insulators, nearly all with a U, the electronic permittivity was typically 17% above the measured one (17 crystals, whose mean errors ran from 5 to 40%), and the static one typically 15% off, mostly too high, and at worst by about 43% (19, many measured at room temperature), but no tested crystal had a moment on a 4d or 5d metal."}, "notes": ["Those differ slightly, which adds to the error of any difference between the runs, and can by itself fail a check.", "The indices and the reflectance, at normal incidence, hold well below the gap and above the vibrations, and the polarisability is by Clausius and Mossotti's relation. A single permittivity is a mean over directions, and the single index and the reflectance follow from the mean electronic permittivity. The principal indices are listed lowest first, and the birefringence is their spread.", "Tensors have x along a and y in the plane of a and b, and a Born tensor is that of the atom at its site's listed position, with a row for each direction of the field.", "The listed frequencies are harmonic, at Γ and transverse, with each degenerate set given once. Stability away from Γ wasn't calculated.", "The remaining notes are on the crystal's structure and ground state.", "r²SCAN can choose the wrong magnetic order, or give one to a crystal that really has none."], "caution": "Some of these results are doubtful; see the notes after them.", "structure": {"cell": {"a": 9.716, "c": 11.435}, "sites": [["Sr", "18e", 0.3653, 0, 0.25], ["Ca", "6a", 0, 0, 0.25], ["Rh", "6b", 0, 0, 0], ["O", "36f", 0.0238, 0.1794, 0.395]], "relaxed_in": "r²SCAN", "starting_structure": "a calculated one from the Materials Cloud three-dimensional crystals database, as copied in the data set Massive Atomic Diversity"}, "values": {"static_permittivity": 15.6, "electronic_permittivity": 6.21, "ionic_permittivity": 9.42, "refractive_index": 2.49, "principal_refractive_indices": [2.451, 2.511, 2.511], "birefringence": 0.06, "reflectance_below_the_gap": 0.182, "electronic_polarisability_Å3_per_formula_unit": 23.1, "static_permittivity_tensor": [[16.0, 0, 0], [0, 16.0, 0], [0, 0, 14.9]], "electronic_permittivity_tensor": [[6.31, 0, 0], [0, 6.31, 0], [0, 0, 6.01]], "born_charges_e": [{"site": "Sr", "mean": 2.65, "tensor": [[2.61, 0, 0], [0, 2.98, 0.53], [0, 0.42, 2.36]]}, {"site": "Ca", "mean": 2.25, "tensor": [[1.43, 0, 0], [0, 1.43, 0], [0, 0, 3.88]]}, {"site": "Rh", "mean": 3.16, "tensor": [[3.15, -0.08, 0], [0.08, 3.15, 0], [0, 0, 3.2]]}, {"site": "O", "mean": -2.23, "tensor": [[-1.84, 0.45, -0.34], [0.35, -2.48, 0.76], [-0.32, 0.68, -2.36]]}], "infrared_active_frequencies_cm-1": [118, 123, 144, 149, 170, 188, 233, 251, 307, 321, 339, 367, 398, 406, 472, 472, 521], "permittivity_that_each_adds": [0.14, 0.05, 0.22, 0.79, 1.89, 2.42, 0.0, 0.01, 0.91, 0.24, 0.12, 0.01, 0.8, 0.15, 0.84, 0.4, 0.44], "other_optical_frequencies_cm-1": [116, 116, 118, 125, 156, 157, 164, 194, 204, 205, 217, 255, 270, 291, 304, 345, 371, 400, 436, 471, 485, 508, 520, 552, 582], "highest_polar_longitudinal_frequency_cm-1": 581}, "ground_state": {"method": "r²SCAN", "program": "dft", "energy_above_hull_meV_per_atom": 0, "magnetic_order": "ferromagnetic"}, "notes_on_the_results": {"notes": ["In r²SCAN the gap is under 0.3 eV, so the crystal was relaxed again in PBEsol+U, with a U of 3.5 eV on Rh. These results are for that crystal, and the structure that is given is the one from which it began. The new cell is 2.1% smaller, and its gap on the k-mesh is 0.38 eV.", "The least direct gap is only 0.38 eV in PBEsol+U, whose gaps are usually too narrow, so the electronic permittivity and the figures that follow from it may be too large. In our tests r²SCAN's ε∞ was 7% above measurement in GaAs, but 29% in Cu₂O, whose band edge has d states.", "Of the 9.42 that the ions add to the mean permittivity, 2.42 comes from the vibration at 188 cm⁻¹ (kinetic energy 63% Sr, 19% O and 13% Rh), 1.89 from that at 170 cm⁻¹ (46% Rh, 27% Sr and 26% O) and 0.91 from that at 307 cm⁻¹ (66% Ca, 21% O and 13% Rh). The lowest vibration that adds 0.1 or more is at 118 cm⁻¹ (96% Sr), and adds 0.14. The polar vibrations' mean frequency, weighted by what each adds and taken over inverse squares, is 207 cm⁻¹.", "The lowest optical vibration's kinetic energy is 100% Sr, and the highest one's 100% O.", "With so narrow a gap the electronic permittivity can be far off.", "The structure's symmetry forbids piezoelectricity.", "A separate calculation in HSE06, on the structure that is given, gave a mean electronic permittivity of 4.32. HSE06 was usually the nearer to measurement in our tests on magnets, so this record's electronic permittivity and indices may be too high by more than its known error says. But with so narrow a gap HSE06's can be far off too.", "The remaining notes are on the crystal's structure and ground state.", "A distortion to a lower symmetry strains the crystal by up to 0.8% and shifts atoms by up to 0.04 Å, which is averaged out in the structure that is given.", "Without a U, the gap in r²SCAN of a compound with moments on an open d shell can be several times too narrow.", "The ground state leaves out spin–orbit coupling, which is strong on Rh, and can change or remove the moments, and with them the order and any gap."]}, "run_times": {"this_property": ["PBEsol+U single point, 8 runs (22 atoms, spin-polarised): from 13 s (16 k-points, light settings) to 30 s (32 k-points) on 4 vCPUs (AMD EPYC), summing to 2.5 min.", "PBEsol+U single point (22 atoms, 128 k-points, spin-polarised): 43 s on 16 vCPUs (Intel Xeon).", "PBEsol+U search for the lowest filling of the orbitals, 2 runs (22 atoms, 12 k-points, spin-polarised, light settings): 14 s to 2.3 min each on 4 vCPUs (AMD EPYC).", "PBEsol+U single point, 2 runs (22 atoms, spin-polarised): 19 s (16 k-points, light settings) and 35 s (32 k-points) on 4 vCPUs (AMD EPYC).", "PBEsol+U relaxation, 2 runs (22 atoms, spin-polarised): 25 s (128 k-points, 2 steps) and 26 s (54 k-points, 8 steps) on 16 vCPUs (AMD EPYC).", "PBEsol+U single point with band energies, 2 runs (22 atoms, 128 k-points, spin-polarised): 26 s (bands at 15 k-points) and 30 s (bands at 114 k-points) on 16 vCPUs (AMD EPYC).", "PBEsol+U DFPT Γ-point phonons, permittivity and Born charges with their ground state (22 atoms, 128 k-points, 128-point k-mesh for the field's response in a reduced basis, spin-polarised): 86 min on 16 vCPUs (Intel Xeon).", "Together these used 24 vCPU-hours."]}}